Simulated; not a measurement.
{"formula": "NiCo2Te6", "space_group": "P-31m", "property": "band gap", "method": {"name": "HSE06, without phonons or spin–orbit coupling, but for the values that name the coupling", "program": "dft", "known_error": "In our tests HSE06 closed several narrow gaps, of up to 0.3 eV, and an optical one of 0.75 eV. A zero can also be false where the real crystal has a lower symmetry."}, "notes": ["The calculation keeps the crystal's symmetry, so it could miss a gap that needs orbitals or charges to order, or atoms to pair."], "structure": {"cell": {"a": 6.573, "c": 5.424}, "sites": [["Ni", "1a", 0, 0, 0], ["Co", "2c", "1/3", "2/3", 0], ["Te", "6k", 0.3374, 0, 0.239]], "relaxed_in": "r²SCAN+rVV10", "starting_structure": "a calculated one from the Alexandria database"}, "values": {"band_gap_eV": 0.0, "band_gap_with_spin_orbit_eV": 0.0}, "ground_state": {"method": "r²SCAN+rVV10", "program": "dft", "energy_above_hull_meV_per_atom": 5, "band_gap_eV": 0.0, "band_gap_with_spin_orbit_eV": 0.0, "magnetic_order": "none"}, "notes_on_the_results": {"notes": ["When HSE06 is made self-consistent with spin–orbit coupling, there is still no gap."]}, "run_times": {"this_property": ["HSE06 single point with band energies (9 atoms, 80 k-points, bands at 8 k-points): 38 s on 16 vCPUs (AMD EPYC).", "HSE06 single point (9 atoms, 80 k-points): 22 s on 16 vCPUs (AMD EPYC).", "r²SCAN+SOC single point with band energies (9 atoms, 150 k-points, with a search for the band edges over many further k-points): 15 s on 16 vCPUs (AMD EPYC).", "HSE06+SOC single point with band energies (9 atoms, 80 k-points, bands at 5 k-points): 4.1 min on 32 vCPUs (AMD EPYC).", "r²SCAN single point, 2 runs (9 atoms): 8 s (80 k-points) and 19 s (576 k-points) on 4 vCPUs (AMD EPYC).", "r²SCAN single point with band energies (9 atoms, 288 k-points, bands at 138 k-points): 13 s on 16 vCPUs (AMD EPYC).", "Together these used 2.6 vCPU-hours."]}}